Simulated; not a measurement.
{"formula": "SrLaPd2In4", "space_group": "Amm2", "property": "electric field gradients and quadrupole couplings", "method": {"name": "r²SCAN", "program": "our DFT code", "known_error": "In our tests on 74 crystals, 83 quadrupole couplings of various elements lay typically 10% from the measured ones, and within 25% four times in five, though small ones can be far off."}, "notes": ["The gradients are for atoms at rest. Vzz is the tensor's principal value of largest size. A coupling is the size of eQVzz/h, for the isotope's tabulated quadrupole moment Q (Stone, IAEA, INDC(NDS)-0833, 2021). A site's number counts its element's sites in the structure's order.", "Spin–orbit coupling is left out, which can move the gradients at and beside In. In our tests it moved some heavy elements' by next to nothing, and Bi's in Bi₂Se₃ by over half."], "caution": "Some of these results are doubtful; see the notes after them.", "structure": {"cell": {"a": 7.784, "b": 4.603, "c": 10.806}, "sites": [["Sr", "2a", 0, 0, 0], ["La", "2b", 0.5, 0, 0.134], ["Pd", "2a", 0, 0, 0.2805], ["Pd", "2b", 0.5, 0, 0.8547], ["In", "4c", 0.1973, 0, 0.714], ["In", "4c", 0.3028, 0, 0.4198]], "relaxed_in": "r²SCAN", "starting_structure": "a calculated one from the Open Quantum Materials Database"}, "values": {"sites": {"Sr": {"Vzz_1e21_V_per_m2": 4.65, "asymmetry": 0.59, "isotope": "87Sr", "quadrupole_coupling_size_MHz": 34.3, "highest_NQR_line_MHz": 5.55}, "La": {"Vzz_1e21_V_per_m2": 9.97, "asymmetry": 0.11, "isotope": "139La", "quadrupole_coupling_size_MHz": 49.7, "highest_NQR_line_MHz": 10.6}, "Pd1": {"Vzz_1e21_V_per_m2": 6.55, "asymmetry": 0.62, "isotope": "105Pd", "quadrupole_coupling_size_MHz": 105, "highest_NQR_line_MHz": 29.5}, "Pd2": {"Vzz_1e21_V_per_m2": 6.87, "asymmetry": 0.66, "isotope": "105Pd", "quadrupole_coupling_size_MHz": 110, "highest_NQR_line_MHz": 30.7}, "In1": {"Vzz_1e21_V_per_m2": 9.9, "asymmetry": 0.27, "Vzz_axis": "along c", "isotope": "115In", "quadrupole_coupling_size_MHz": 185, "highest_NQR_line_MHz": 30.6}, "In2": {"Vzz_1e21_V_per_m2": 6.98, "asymmetry": 0.26, "Vzz_axis": "along c", "isotope": "115In", "quadrupole_coupling_size_MHz": 130, "highest_NQR_line_MHz": 21.6}}}, "ground_state": {"method": "r²SCAN", "program": "our DFT code", "energy_above_hull_meV_per_atom": 10, "magnetic_order": "none"}, "notes_on_the_results": {"notes": ["By Löwdin's projections, In1's p orbital along the axis of Vzz holds 0.66 electrons, and the two across it 0.76 each on average; In2's p orbital along the axis of Vzz holds 0.67 electrons, and the two across it 0.75 each on average. These counts move charge from anions to cations, so they compare only between sites with like neighbours, and to about 0.03 electron. In our tests an imbalance of under 0.2 electron followed the gradient poorly.", "The gradient at Pd1 and Pd2 is what is left of large parts that cancel. In our repeats of gradients over 0.3 × 10²¹ V/m² that passed our other checks, our DFT code's and VASP's sizes differed by over a quarter at 3 of 36 sites of Pd and 12 of 55 of Pt.", "At Sr, La, Pd1 and Pd2, a coarser mesh of k-points may change the gradient by up to a quarter, or by 0.04 × 10²¹ V/m² where it is small."]}, "run_times": {"this_property": ["Our DFT code, r²SCAN single point with electric field gradients, 2 runs (8 atoms): 14 s (960 k-points) and 39 s (2,240 k-points) on 16 vCPUs (AMD EPYC).", "Our DFT code, r²SCAN single point (8 atoms, 540 k-points): 49 s on 4 vCPUs (AMD EPYC).", "Together these used 17 vCPU-minutes."]}}